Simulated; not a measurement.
{"formula": "Dy2O2(SO4)", "space_group": "C2/c", "property": "Seebeck coefficient against doping and temperature", "of": {"carriers": "electrons"}, "method": {"name": "Boltzmann equation at a constant relaxation time, on r²SCAN's bands with spin–orbit coupling", "program": "VASP 6.6.1 and BoltzTraP2 26.3.1", "known_error": "In our only tests with gaps over 1 eV in r²SCAN, on three oxides and TiCoSb, whose gaps reach 2.2 eV, it fell short of all 14 measured coefficients, typically by a third."}, "notes": ["The bands are VASP's, with its own PAW files, since our DFT code can't give spin–orbit coupling with the PAW files that we made to hold 4f in the core. So their gap without the coupling can differ from the ground state's.", "BoltzTraP2 interpolated the bands from 314 k-points that symmetry leaves distinct, and misses further points near the edges by about 2 meV.", "Each mass is that of one parabolic band with as many electrons and the same conductivity or Seebeck coefficient.", "The values without an axis are for grains of all orientations side by side. In so low a symmetry the axes are the conductivity's principal ones, which are found anew at each doping and temperature.", "While one sign of carrier conducts, the coefficient depends on how the relaxation time changes with energy, and not on its length. The second set of values has scattering in proportion to the density of states, which in doped crystals missed measurements by more, nearly always falling short, and sometimes had the wrong sign.", "The highest power factor is sought among the dopings of 10¹⁷ to 10²¹ per cm³ that give the coefficient the carriers' own sign, and leave the Fermi level within 0.5 eV of the gap.", "Doping only moves the Fermi level in the static crystal's bands, which is crude at 10²¹ per cm³. Phonon drag and polarons are left out, and whether the crystal can be so doped or so heated isn't calculated.", "The remaining notes are on the crystal's structure and ground state.", "Dy is calculated as trivalent, with its 4f electrons held in the core, so their moment and levels are left out. Its PAW file is pslibrary's, regenerated with an added f projector that was set by agreement with VASP.", "The gap in r²SCAN is usually too narrow, but the 4f levels that are left out, above all Pr's and Tb's, can really lie inside a wide gap, and make the real one narrower still."], "values": {"net_doping_per_cm3": [1e+18, 1e+19, 1e+20, 1e+21], "seebeck_coefficient_microvolt_per_K": {"300 K": [-518, -322, -145, -35], "600 K": [-614, -416, -226, -66], "900 K": [-666, -468, -274, -99]}, "seebeck_coefficient_with_scattering_by_density_of_states_microvolt_per_K": {"300 K": [-461, -267, -95, -22], "600 K": [-554, -356, -169, -31], "900 K": [-609, -411, -218, -50]}, "seebeck_coefficient_by_axis_microvolt_per_K": {"best conducting": {"300 K": [-520, -324, -148, -37], "600 K": [-618, -420, -229, -64], "900 K": [-667, -469, -273, -91]}, "second": {"300 K": [-519, -323, -147, -35], "600 K": [-616, -419, -228, -65], "900 K": [-667, -469, -274, -96]}, "third": {"300 K": [-506, -309, -124, -25], "600 K": [-584, -386, -194, -92], "900 K": [-660, -463, -273, -161]}}, "conductivity_over_relaxation_time_1e18_per_ohm_m_s": {"300 K": [0.026, 0.26, 2.5, 20], "600 K": [0.024, 0.24, 2.3, 18], "900 K": [0.02, 0.2, 1.9, 15]}, "conductivity_over_relaxation_time_by_axis_1e18_per_ohm_m_s": {"best conducting": {"300 K": [0.04, 0.4, 3.9, 32], "600 K": [0.037, 0.37, 3.6, 29], "900 K": [0.031, 0.31, 3.0, 23]}, "second": {"300 K": [0.03, 0.3, 2.9, 24], "600 K": [0.027, 0.27, 2.7, 21], "900 K": [0.023, 0.23, 2.3, 17]}, "third": {"300 K": [0.0092, 0.091, 0.83, 3.1], "600 K": [0.0069, 0.068, 0.62, 3.3], "900 K": [0.0053, 0.052, 0.49, 3.5]}}, "fermi_level_above_the_conduction_band_bottom_eV": {"300 K": [-0.09, -0.03, 0.05, 0.25], "600 K": [-0.24, -0.12, 0.01, 0.23], "900 K": [-0.42, -0.24, -0.05, 0.19]}, "conductivity_mass_in_electron_masses": {"300 K": [1.1, 1.1, 1.1, 1.4], "600 K": [1.2, 1.2, 1.2, 1.6], "900 K": [1.4, 1.4, 1.5, 1.9]}, "seebeck_mass_in_electron_masses": {"300 K": [1.2, 1.2, 1.2, 1.2], "600 K": [1.3, 1.3, 1.3, 1.1], "900 K": [1.3, 1.3, 1.3, 1.2]}, "highest_power_factor_over_relaxation_time_1e10_W_per_m_K2_s": {"300 K": 5.4, "600 K": 14, "900 K": 19}, "doping_at_that_power_factor_per_cm3": {"300 K": 2e+20, "600 K": 3e+20, "900 K": 4e+20}, "seebeck_coefficient_at_that_power_factor_microvolt_per_K": {"300 K": -119, "600 K": -152, "900 K": -173}, "gap_of_these_bands_eV": 6.02}, "structure": {"cell": {"a": 13.353, "b": 4.142, "c": 7.99, "beta": 107.94}, "sites": [["Dy", "8f", 0.1713, 0.0094, 0.0846], ["S", "4e", 0, 0.4449, 0.25], ["O", "8f", 0.0004, 0.2321, 0.4002], ["O", "8f", 0.0951, 0.3545, 0.7982], ["O", "8f", 0.2452, 0.481, 0.6229]], "relaxed_in": "r²SCAN", "starting_structure": "a calculated one from the Open Quantum Materials Database"}, "ground_state": {"method": "r²SCAN", "program": "our DFT code", "energy_above_hull_meV_per_atom": 0, "magnetic_order_without_4f_moments": "none"}, "notes_on_the_results": {"notes": ["The bands have a gap of 6.02 eV, against a gap of 6.04 eV without spin–orbit coupling. The 4f electrons of Dy are held in the core. That leaves out their moments, which would scatter the carriers, and their levels, which may lie in the gap and trap them.", "Within 0.3 eV of their bottom, the conduction bands have minima at Γ (one valley)."]}, "run_times": {"this_property": ["VASP, r²SCAN single point (18 atoms, 30 k-points, light settings): 1.8 min on 4 vCPUs (Intel Xeon).", "VASP, r²SCAN single point (18 atoms, 108 k-points): 2.5 min on 16 vCPUs (AMD EPYC).", "VASP, r²SCAN single point with band energies (18 atoms, 60 k-points, bands at 146 k-points): 6.6 min on 16 vCPUs (AMD EPYC).", "VASP, r²SCAN+SOC single point with band energies, 3 runs (18 atoms, 60 k-points): from 24 min (bands at 58 k-points) to 54 min (bands at 148 k-points) on 16 vCPUs, summing to 2.0 h.", "BoltzTraP2, band interpolation and Boltzmann transport (18 atoms, 16 bands, 314 irreducible k-points): 5 s on 4 vCPUs (AMD EPYC).", "BoltzTraP2, band interpolation and search for valleys (18 atoms, 16 bands, 314 irreducible k-points): 2 s on 4 vCPUs (AMD EPYC).", "Together these used 34 vCPU-hours."]}}